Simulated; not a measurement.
{"formula": "Th2RuBr2", "space_group": "R-3m", "property": "band gap", "method": {"name": "HSE06, without phonons or spin–orbit coupling, but for the values that name the coupling", "program": "dft", "known_error": "In our tests HSE06 closed several narrow gaps, of up to 0.3 eV, and an optical one of 0.75 eV. A zero can also be false where the real crystal has a lower symmetry."}, "notes": ["The calculation keeps the crystal's symmetry, so it could miss a gap that needs orbitals or charges to order, or atoms to pair."], "structure": {"cell": {"a": 4.065, "c": 31.124}, "sites": [["Th", "6c", 0, 0, 0.3836], ["Ru", "3a", 0, 0, 0], ["Br", "6c", 0, 0, 0.2158]], "relaxed_in": "r²SCAN+rVV10", "starting_structure": "a calculated one from the Alexandria database"}, "values": {"band_gap_eV": 0.0, "band_gap_with_spin_orbit_eV": 0.0}, "ground_state": {"method": "r²SCAN+rVV10", "program": "dft", "energy_above_hull_meV_per_atom": 0, "band_gap_eV": 0.0, "band_gap_with_spin_orbit_eV": 0.0, "magnetic_order": "none"}, "notes_on_the_results": {"notes": ["The valence and conduction bands overlap, by at least 0.56 eV.", "When HSE06 is made self-consistent with spin–orbit coupling, any gap is still under 0.05 eV."]}, "run_times": {"this_property": ["HSE06 single point with band energies (5 atoms, 98 k-points, bands at 6 k-points): 25 s on 16 vCPUs (Intel Xeon).", "HSE06 single point (5 atoms, 98 k-points): 8 s on 16 vCPUs (Intel Xeon).", "HSE06+SOC single point with band energies (5 atoms, 98 k-points, bands at 3 k-points): 2.6 min on 16 vCPUs (Intel Xeon).", "Together these used 51 vCPU-minutes."]}}